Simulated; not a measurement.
{"formula": "RbLiPb2Cl6", "space_group": "R3", "property": "orbital make-up of the electronic states", "method": {"name": "r²SCAN+rVV10, with Löwdin's projections of the states", "program": "our DFT code", "known_error": "In our tests on 61 crystals, our DFT code and VASP agreed within 0.05 eV on a centre and 1 point on a share nine times in ten, but another choice of orbitals often changes a share by 10 to 60% of itself, and typically moves a centre by 0.1 eV, or by 0.3 for an early metal's d and 0.7 for a metal's p."}, "notes": ["Our DFT code projects the states on free atoms' orbitals, made orthogonal by Löwdin's method, and our own script averages over energy, so counts and shares are approximate.", "A shell's centre is the mean energy of the middle 80% of its filled states, over all its element's atoms, and its marks are the means around their 10% and 90% points. Its count includes its share of the bonds, so a formally empty shell has one too.", "Energies are from the valence-band top, and states are counted down to −17 eV. A shell may have gaps between its marks, so its centre is a mean and needn't be a level. Weight in a distant band can pull a mark far out, and the centre too.", "The shares of the highest filled and the lowest empty state are means over any states that are degenerate with them. Those within 0.3 eV can differ, since a flatter band nearby can outweigh that state.", "The rest of the states lies in shells that aren't named, such as most elements' outer s, or in no orbital, as between the atoms. Most metals' empty p shells aren't projected on, so their neighbours' counts and shares take in part of that weight.", "These states are calculated without spin–orbit coupling, which would split Pb 6p and Rb 4p.", "The remaining notes are on the crystal's structure and ground state.", "Without spin–orbit coupling, the gap in r²SCAN+rVV10 of a halide of Tl or Pb is typically about 10% too narrow.", "With spin–orbit coupling a gap in r²SCAN+rVV10 is usually too narrow, so it needn't be nearer the real one than the gap without."], "structure": {"cell": {"a": 7.301, "c": 19.264}, "sites": [["Rb", "3a", 0, 0, 0], ["Li", "3a", 0, 0, 0.4752], ["Pb", "3a", 0, 0, 0.276], ["Pb", "3a", 0, 0, 0.7921], ["Cl", "9b", 0.0193, 0.3223, 0.5448], ["Cl", "9b", 0.0348, 0.6118, 0.0501]], "relaxed_in": "r²SCAN+rVV10", "starting_structure": "a calculated one from the Alexandria database"}, "values": {"filled_shells": {"Rb 4p": {"electrons_per_atom": 6.0, "centre_eV": -9.42, "lower_mark_eV": -9.5, "upper_mark_eV": -9.4}, "Pb 6s": {"electrons_per_atom": 2.0, "centre_eV": -6.21, "lower_mark_eV": -8.1, "upper_mark_eV": -0.7}, "Pb 6p": {"electrons_per_atom": 1.2, "centre_eV": null, "lower_mark_eV": null, "upper_mark_eV": -2.0}, "Cl 3p": {"electrons_per_atom": 5.6, "centre_eV": -2.05, "lower_mark_eV": -3.4, "upper_mark_eV": -1.1}}, "shares_within_0.3_eV_of_the_valence_band_top_percent": {"Cl 3p": 72, "Pb 6s": 24, "Pb 6p": 2, "the rest": 1}, "shares_within_0.3_eV_of_the_conduction_band_bottom_percent": {"Pb 6p": 78, "Cl 3p": 8, "the rest": 13}, "shares_of_the_highest_filled_state_percent": {"Cl 3p": 72, "Pb 6s": 26, "Pb 6p": 2, "the rest": 1}, "shares_of_the_lowest_empty_state_percent": {"Pb 6p": 80, "Cl 3p": 6, "the rest": 14}}, "ground_state": {"method": "r²SCAN+rVV10", "program": "our DFT code", "energy_above_hull_meV_per_atom": 92, "magnetic_order": "none"}, "notes_on_the_results": {"notes": ["Part of Pb 6p lies far down, among the s bands, which pull its lower mark down to −14.3 eV, and can pull its centre too, which comes out at −4.62 eV, so neither is given as a value.", "The highest energy at which Rb 4p holds most of the states is −9.37 eV, and the next band begins 1.55 eV above that."]}, "run_times": {"this_property": ["Our DFT code, r²SCAN+rVV10 single point with density of states (10 atoms, 4×4×4 k-mesh, 9×9×9 k-mesh for the density of states): 34 s on 16 vCPUs (Intel Xeon)."]}}